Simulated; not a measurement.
{"formula": "Pb2(PO4)I", "space_group": "P2_1/c", "property": "elastic stiffness", "method": {"name": "r²SCAN, from the stresses under strains of about 1% with the atoms relaxed, at 0 K", "program": "dft", "known_error": "In our tests of r²SCAN on semiconductors and insulators without moments, the bulk modulus was typically 6% from the measured one (167 crystals), and the shear modulus 4%, mostly too high (57)."}, "notes": ["The constants are the independent ones, in Voigt's notation, with x along a and y in the plane of a and b.", "The first three moduli are a polycrystal's, as Hill's means of Reuss's and Voigt's bounds, and they give the sound speeds and the Debye temperature. The hydrostatic bulk modulus is a single crystal's, in the limit of zero pressure. The minimum conductivity is Cahill's estimate of what vibrations alone would carry in the same solid fully disordered, at high temperature, and isn't the crystal's.", "An elastically stable crystal can still have unstable vibrations.", "The values leave out spin–orbit coupling.", "The remaining notes are on the crystal's structure and ground state.", "The gap in r²SCAN is typically 20 to 30% too narrow, by our tests.", "With spin–orbit coupling a gap in r²SCAN is usually too narrow, so it needn't be nearer the real one than the gap without."], "caution": "The crystal's structure or ground state is in some doubt; see the notes after the results.", "values": {"bulk_modulus_GPa": 28.2, "shear_modulus_GPa": 15.3, "young_modulus_GPa": 38.8, "poisson_ratio": 0.27, "elastically_stable": true, "elastic_constants_GPa": {"C11": 33.1, "C12": 15.2, "C13": 16.0, "C22": 67.7, "C23": 34.1, "C33": 43.4, "C44": 31.8, "C55": 16.5, "C66": 12.3, "C15": 3.1, "C25": 5.2, "C35": -2.8, "C46": -2.5}, "density_g_per_cm3": 6.52, "hydrostatic_bulk_modulus_GPa": 25.9, "bulk_modulus_bounds_GPa": [25.9, 30.5], "shear_modulus_bounds_GPa": [13.2, 17.4], "universal_anisotropy_index": 1.8, "bulk_over_shear_modulus": 1.85, "young_moduli_along_x_y_z_GPa": [26.1, 37.5, 21.7], "linear_compressibilities_along_x_y_z_per_TPa": [23.4, 4.46, 10.7], "longitudinal_sound_speed_km_per_s": 2.73, "transverse_sound_speed_km_per_s": 1.53, "mean_sound_speed_km_per_s": 1.7, "debye_temperature_K": 186, "minimum_lattice_thermal_conductivity_W_per_m_K": 0.43}, "structure": {"cell": {"a": 9.169, "b": 8.771, "c": 8.648, "beta": 111.19}, "sites": [["Pb", "4e", 0.1522, 0.2029, 0.0441], ["Pb", "4e", 0.2694, 0.6752, 0.975], ["P", "4e", 0.0401, 0.5496, 0.2307], ["O", "4e", 0.0825, 0.5969, 0.4144], ["O", "4e", 0.0926, 0.1153, 0.7268], ["O", "4e", 0.1137, 0.6664, 0.1463], ["O", "4e", 0.1402, 0.0618, 0.3594], ["I", "4e", 0.4991, 0.0621, 0.7513]], "relaxed_in": "r²SCAN", "starting_structure": "a calculated one from the Materials Project"}, "ground_state": {"method": "r²SCAN", "program": "dft", "energy_above_hull_meV_per_atom": 0, "magnetic_order": "none"}, "notes_on_the_results": {"notes": ["The remaining notes are on the crystal's structure and ground state.", "The ground state's band edges weren't searched for again with spin–orbit coupling, so its gap with that may be too wide."]}, "run_times": {"this_property": ["r²SCAN relaxation in a fixed cell for the elastic constants, 9 runs (32 atoms, 36 k-points): from 20 s (1 step) to 2.1 min (7 steps) on 16 vCPUs (Intel Xeon), summing to 13 min."]}}